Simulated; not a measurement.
{"formula": "Ga2SbP", "space_group": "I-42d", "property": "point defect", "of": {"defect": "P on Sb's site"}, "method": {"name": "DD-RSH-CAM supercell at one k-point, with the atoms held where r²SCAN left them after a search in PBEsol, and corrected for its size", "program": "VASP 6.6.1, with our DFT code for the band gap and the permittivities, and pydefect 0.10.1 for the correction"}, "notes": ["An electron that might trap itself beside it wasn't sought. Only the nearest neighbours are listed, so longer bonds may be left out.", "The remaining notes are on the crystal's structure and ground state.", "The gap in r²SCAN is typically 20 to 30% too narrow, by our tests.", "With spin–orbit coupling a gap in r²SCAN is usually too narrow, so it needn't be nearer the real one than the gap without."], "values": {"host_band_gap_eV": 1.63, "stable_charges": [0], "transition_levels": []}, "structure": {"cell": {"a": 5.795, "c": 11.494}, "sites": [["Ga", "8d", 0.2872, 0.25, 0.125], ["Sb", "4a", 0, 0, 0], ["P", "4b", 0, 0, 0.5]], "relaxed_in": "r²SCAN", "starting_structure": "a calculated one from the Alexandria database"}, "ground_state": {"method": "r²SCAN", "program": "our DFT code", "energy_above_hull_meV_per_atom": 37, "magnetic_order": "none"}, "notes_on_the_results": {"notes": ["Charges from +2 to −2 were calculated, in a supercell of 48 atoms whose images lie 10.8 Å apart. There, at one mean-value k-point, away from Γ, VASP relaxed 18 defect structures with PBEsol, and then, with r²SCAN, the best at each charge that the defect held. A relaxation stops, often at its first step in the second functional, once it is predicted to gain under 4 meV more in the first or 8 meV in the second, and that gain is counted. One that runs out of steps may have up to 50 meV left. The size correction (after Kumagai and Oba) uses a static permittivity of 14.0.", "VASP then ran DD-RSH-CAM on one of the defect's structures and on the perfect cell, with the atoms held. Those are the states that were stable in r²SCAN or might become so, and the hybrid hasn't tested any other charge. The valence-band top is the perfect cell's highest level, moved by r²SCAN's step from its k-point to the true top, and the gap of 1.6 eV is DD-RSH-CAM's by our DFT code. These values leave out spin–orbit coupling, which narrows the ground state's gap by 0.10 eV. DD-RSH-CAM's share of exact exchange falls from 100% at short range to 8% at long range, which is the inverse of the crystal's electronic permittivity, and is half way between at 0.4 Å.", "The defect is neutral at every Fermi level, with no level found in the gap. No positive state was found to be stable in the gap. No negative state was found to be stable in the gap.", "Counting from the valence-band top, the study from r²SCAN's energies, in HSE06's gap of 1.6 eV, has no level in the gap.", "At a charge of 0, it has 4 Ga at 2.44 Å, where Sb had 4 Ga at 2.63 Å."], "on_the_method": {"known_error": "This sort of defect wasn't checked systematically, but donors' levels deeper than 0.1 eV were 0.4 eV from measured ones on average, and anion vacancies' 0.2 eV."}}, "run_times": {"this_property": ["Our DFT code, r²SCAN DFPT permittivity and Born charges with their ground state (8 atoms, 147 k-points, 9×9×9 k-mesh for the density and further k-points of its own for the field's response): 57 s on 16 vCPUs (AMD EPYC).", "Our DFT code, RPA@r²SCAN dielectric matrix at one q-point with its ground state (8 atoms, 4 k-points, 805 empty bands, 150 eV screening cutoff): 17 s on 16 vCPUs (Intel Xeon).", "Our DFT code, DD-RSH-CAM single point (8 atoms, 75 k-points): 33 s on 16 vCPUs (Intel Xeon).", "Our DFT code, DD-RSH-CAM's screened stand-in single point with band energies (8 atoms, 75 k-points, bands at 3 k-points): 66 s on 16 vCPUs (Intel Xeon).", "Our DFT code, r²SCAN single point (8 atoms, 75 k-points): 10 s on 4 vCPUs (Intel Xeon Platinum 8259CL).", "Our DFT code, HSE06 single point with band energies (8 atoms, 75 k-points, bands at 3 k-points): 62 s on 16 vCPUs (Intel Xeon).", "Our DFT code, r²SCAN single point with band energies (8 atoms, 5×5×5 k-mesh, bands at 4 k-points): 13 s on 4 vCPUs (Intel Xeon Platinum 8259CL).", "Our DFT code, r²SCAN DFPT Γ-point phonons, permittivity and Born charges with their ground state (8 atoms, 147 k-points, 9×9×9 k-mesh for the density and further k-points of its own for the field's response): 66 s on 16 vCPUs (AMD EPYC).", "pydefect, finite-size charge corrections, 15 runs: 2 to 3 s each on 4 vCPUs, summing to 37 s.", "Its runs, timed or not, include those on the perfect crystal, and the semilocal search for the defect's structures."]}}